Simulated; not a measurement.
{"material": "amorphous B₆₄H₁₆Si₁₂C₈ at 2.343 g/cm³", "family": "covalent amorphous films", "design": {"base": "B", "second": "H", "second_percent": 16, "third": "C", "third_percent": 8, "fourth": "Si", "fourth_percent": 12, "packing": 101}, "nominal_atomic_percent": {"B": 64.0, "C": 8.0, "H": 16.0, "Si": 12.0}, "method": "One cell of this glass, which learned potentials quenched from the melt and DFT then relaxed. One cell's values scatter about the glass's. Springs hindered gas molecules from forming while it was hot, and where there is Si they also hinder any O from bonding to C or H. The density is an input. So fast a quench leaves far more dangling bonds than a real film has, and the composition may really crystallise or unmix. VASP then calculated the cells in r²SCAN+rVV10 at one k-point, without spin. A cell counts as relaxed if no force is over 0.15 eV/Å. A learned potential proposes how the ions follow a strain or a field, and directions in which it slides are pinned. That can leave one cell's modulus a fifth too high. The moduli are Voigt's averages, an upper bound. Neighbours are counted within 0.4 Å of the sum of their covalent radii but not across four-membered rings, and their means are over the atoms other than hydrogen. The mean bond length averages each kind of bond's median, and leaves out bonds to hydrogen. The formation energy is from the elements' crystals and molecules, whose runs had their own cutoff and k-meshes, with no correction. The electrons' responses are plain r²SCAN's. The spectrum is of independent electrons on a finer mesh, with the empty bands raised by HSE06's shift. The index is at 633 nm, from ε∞ in a finite field, with that spectrum's dispersion. A defect's absorption can pull a cell's index below √ε∞.", "check_against_measurements": {"summary": "Against measurements on deposited films, at their measured densities, this method's mean error, and its root-mean-square error in a change, were: Young's modulus 15% high and 31% (9 cases, and 4 with no value); index 31% high and 76% (10 cases, and 7 with no value); dielectric constant κ 4% low and 23% (13 cases, and 1 with no value). Over amorphous materials of all sorts, they were 1% high and 2% for 50 bond lengths, and 1% high and 13% for 53 coordination numbers. The index did no better than predicting no change. No formation energy or thermal conductivity was compared.", "properties": {"Young's modulus": {"bar": "missed, with an error in a change of 31%, against a bar of 22% and 143% for predicting no change", "least_change_taken_as_resolved": "37%"}, "dielectric constant κ": {"bar": "missed, with an error in a change of 23%, against a bar of 15% and 40% for predicting no change", "least_change_taken_as_resolved": "27%"}, "mean bond length": {"bar": "missed, with an error in a change of 2.7% among films, against a bar of 2% and 22% for predicting no change", "least_change_taken_as_resolved": "4%"}, "mean coordination number": {"bar": "missed, with an error in a change of 13% (15% among films), against a bar of 10% and 69% for predicting no change", "least_change_taken_as_resolved": "17%"}}, "failed": {"refractive index": "an error in a change of 76%, against a bar of 3.5% and 18% for predicting no change"}}, "atoms_in_the_cell": {"B": 72, "C": 9, "H": 18, "Si": 14}, "density_g_per_cm3": 2.343, "youngs_modulus_gpa": 261.783, "mean_coordination": 5.337, "mean_bond_length_angstrom": 1.828, "formation_energy_ev_per_atom": 0.177, "pressure_gpa": 3.284, "static_dielectric_constant": 13.544, "refractive_index": 3.419, "bulk_modulus_gpa": 151.029, "shear_modulus_gpa": 108.076, "electronic_dielectric_constant": 10.475, "hse06_gap_between_levels_at_gamma_ev": 1.194, "failures": [], "structure_from_the_learned_potential": {"cubic_cell_side_angstrom": 9.725, "positions_angstrom": {"B": [[1.637, 7.377, 2.698], [2.43, 8.906, 2.519], [6.196, 1.076, 6.905], [6.746, 1.624, 5.291], [5.78, 7.743, 9.076], [9.626, 4.476, 3.539], [1.499, 8.586, 3.936], [4.23, 6.005, 4.457], [6.259, 3.433, 5.657], [7.9, 4.808, 8.284], [8.614, 2.333, 0.364], [5.436, 1.523, 1.891], [4.69, 0.221, 1.072], [3.586, 7.001, 9.518], [6.738, 5.018, 6.533], [3.335, 2.087, 5.665], [1.256, 5.879, 8.826], [3.68, 6.995, 5.891], [5.0, 7.574, 4.955], [6.423, 0.425, 0.671], [6.996, 2.102, 1.108], [7.29, 1.43, 9.199], [2.834, 3.627, 6.519], [0.88, 5.167, 7.236], [2.493, 5.954, 5.157], [9.009, 3.886, 9.417], [5.197, 4.49, 4.421], [9.682, 1.001, 1.075], [7.105, 0.806, 2.272], [8.949, 9.152, 0.655], [0.973, 1.914, 4.559], [7.594, 0.432, 6.146], [9.012, 0.804, 9.187], [5.572, 5.308, 0.257], [4.866, 7.413, 3.213], [3.303, 7.306, 2.244], [7.666, 9.342, 9.278], [8.681, 4.274, 4.923], [0.324, 5.151, 0.39], [8.691, 0.181, 2.26], [3.391, 0.47, 9.593], [2.65, 6.045, 3.383], [0.907, 4.185, 8.78], [9.301, 4.024, 7.682], [8.223, 6.674, 8.421], [7.382, 8.974, 1.459], [4.172, 8.783, 2.403], [0.196, 6.808, 7.792], [1.343, 6.93, 4.318], [5.128, 1.898, 5.682], [0.738, 3.893, 4.975], [2.529, 1.892, 7.369], [5.661, 8.569, 0.96], [5.651, 3.123, 1.438], [4.482, 3.489, 5.731], [8.855, 5.654, 7.044], [2.763, 8.518, 9.134], [6.901, 5.679, 1.292], [4.63, 9.005, 4.066], [6.989, 3.516, 7.45], [8.289, 5.532, 0.13], [2.87, 9.568, 4.275], [7.344, 8.83, 7.078], [9.566, 6.715, 9.497], [0.609, 3.061, 3.353], [8.478, 8.741, 5.712], [8.36, 3.29, 3.358], [8.447, 1.945, 2.135], [3.796, 8.725, 5.589], [7.761, 2.835, 4.912], [2.142, 7.972, 5.507], [4.384, 8.813, 9.484]], "C": [[4.969, 6.402, 9.034], [2.503, 1.391, 4.54], [1.783, 4.685, 5.921], [6.511, 2.177, 8.038], [7.22, 8.025, 8.366], [4.875, 3.912, 0.338], [3.6, 1.477, 8.403], [4.121, 4.084, 7.22], [8.005, 5.523, 5.692]], "H": [[5.033, 8.729, 8.365], [2.471, 6.169, 9.126], [9.6, 7.971, 0.44], [6.131, 7.47, 5.405], [8.433, 1.027, 6.837], [0.21, 6.63, 4.6], [9.625, 5.505, 2.988], [2.484, 5.023, 2.807], [7.896, 4.96, 1.509], [3.784, 6.838, 7.096], [8.999, 9.195, 3.177], [1.782, 8.306, 0.036], [3.818, 4.121, 0.57], [0.799, 7.061, 1.949], [2.599, 8.464, 7.945], [1.741, 3.365, 8.979], [0.848, 4.98, 1.417], [3.431, 6.687, 1.111]], "Si": [[6.766, 7.206, 2.487], [6.635, 4.275, 2.822], [1.964, 0.683, 1.267], [4.785, 2.918, 8.516], [5.004, 5.644, 7.355], [4.518, 3.032, 3.081], [0.609, 8.458, 6.768], [0.037, 0.071, 4.565], [9.324, 2.661, 6.189], [4.209, 0.506, 6.866], [5.721, 0.853, 3.815], [2.341, 2.305, 2.81], [7.868, 7.123, 4.736], [0.712, 0.925, 7.595]]}}, "structure_relaxed_by_dft": {"cubic_cell_side_angstrom": 9.725, "positions_angstrom": {"B": [[1.63, 7.37, 2.671], [2.398, 8.922, 2.508], [6.176, 1.054, 6.867], [6.803, 1.503, 5.277], [5.783, 7.734, 9.084], [9.596, 4.508, 3.585], [1.48, 8.594, 3.92], [4.199, 6.026, 4.4], [6.249, 3.747, 5.58], [7.901, 4.859, 8.233], [8.582, 2.355, 0.363], [5.384, 1.539, 1.9], [4.686, 0.218, 1.078], [3.573, 6.985, 9.557], [6.783, 5.087, 6.677], [3.298, 2.101, 5.679], [1.273, 5.877, 8.871], [3.666, 7.013, 5.857], [4.994, 7.57, 4.931], [6.404, 0.469, 0.693], [6.98, 2.099, 1.111], [7.269, 1.44, 9.169], [2.899, 3.681, 6.441], [0.926, 5.202, 7.262], [2.481, 5.969, 5.141], [8.976, 3.904, 9.403], [5.167, 4.558, 4.355], [9.677, 1.014, 1.078], [7.11, 0.822, 2.315], [8.945, 9.179, 0.653], [0.955, 1.864, 4.503], [7.53, 0.295, 6.126], [9.008, 0.835, 9.184], [5.584, 5.294, 0.265], [4.892, 7.467, 3.195], [3.303, 7.325, 2.261], [7.646, 9.327, 9.283], [8.616, 4.303, 4.94], [0.309, 5.131, 0.429], [8.692, 0.175, 2.254], [3.351, 0.467, 9.605], [2.593, 6.044, 3.372], [0.916, 4.188, 8.8], [9.334, 4.074, 7.687], [8.246, 6.681, 8.448], [7.382, 8.997, 1.452], [4.139, 8.827, 2.434], [0.24, 6.845, 7.847], [1.311, 6.945, 4.291], [5.184, 1.935, 5.657], [0.683, 3.921, 5.027], [2.532, 1.771, 7.366], [5.709, 8.606, 0.96], [5.65, 3.112, 1.437], [4.509, 3.472, 5.687], [8.915, 5.698, 7.048], [2.765, 8.48, 9.134], [6.887, 5.662, 1.32], [4.62, 9.025, 4.073], [7.19, 3.406, 7.171], [8.275, 5.518, 0.14], [2.876, 9.575, 4.222], [7.385, 8.748, 7.066], [9.574, 6.704, 9.535], [0.577, 3.103, 3.385], [8.531, 8.686, 5.693], [8.38, 3.267, 3.402], [8.448, 1.959, 2.162], [3.773, 8.727, 5.561], [7.67, 2.891, 5.101], [2.127, 7.916, 5.505], [4.369, 8.833, 9.481]], "C": [[4.947, 6.396, 9.074], [2.493, 1.382, 4.521], [1.789, 4.71, 5.933], [6.535, 2.19, 7.964], [7.228, 7.992, 8.375], [4.898, 3.892, 0.302], [3.606, 1.458, 8.408], [4.156, 4.059, 7.211], [7.996, 5.572, 5.722]], "H": [[5.027, 8.718, 8.378], [2.496, 6.122, 9.206], [9.59, 8.006, 0.476], [6.092, 7.465, 5.456], [8.385, 0.861, 6.821], [0.179, 6.66, 4.599], [9.591, 5.543, 3.036], [2.435, 5.029, 2.779], [7.923, 4.991, 1.467], [3.856, 6.83, 7.057], [9.12, 9.123, 3.076], [1.779, 8.299, 0.037], [3.82, 4.092, 0.479], [0.819, 7.044, 1.888], [2.647, 8.314, 7.95], [1.746, 3.36, 9.002], [0.798, 4.928, 1.474], [3.429, 6.655, 1.155]], "Si": [[6.799, 7.214, 2.481], [6.653, 4.252, 2.804], [1.947, 0.724, 1.283], [4.842, 2.877, 8.47], [5.016, 5.613, 7.425], [4.508, 3.072, 3.083], [0.622, 8.463, 6.767], [0.01, 0.051, 4.519], [9.261, 2.684, 6.281], [4.219, 0.497, 6.833], [5.741, 0.84, 3.815], [2.318, 2.343, 2.824], [7.891, 7.113, 4.738], [0.637, 0.96, 7.57]]}}, "run_times": ["melt and quenches on learned NEPs in LAMMPS, and an anneal on PET-MAD-S 1.6, 6 runs (112 to 113 atoms): 10,174 to 10,470 s each on 4 vCPUs (AMD EPYC).", "r²SCAN+rVV10 relaxation in VASP, 6 runs (112 to 113 atoms): 394 to 1,111 s each on 16 vCPUs (AMD EPYC, Intel Xeon).", "r²SCAN response to a field in VASP, with no result, 2 runs: 45 to 1,455 s each on 16 vCPUs (AMD EPYC, Intel Xeon).", "r²SCAN+rVV10 elastic constants in VASP, 6 runs (112 to 113 atoms): 594 to 1,712 s each on 16 vCPUs (AMD EPYC, Intel Xeon).", "HSE06 levels in VASP, 4 runs (112 to 113 atoms): 44 to 62 s each on 16 vCPUs (AMD EPYC).", "r²SCAN optical spectrum in VASP, 4 runs (112 to 113 atoms): 221 to 286 s each on 16 vCPUs (AMD EPYC, Intel Xeon).", "r²SCAN response to a field in VASP, 2 runs (112 to 113 atoms): 422 to 734 s each on 16 vCPUs (AMD EPYC, Intel Xeon).", "r²SCAN+rVV10 force constants in VASP, 2 runs (112 to 113 atoms): 467 to 645 s each on 16 vCPUs (AMD EPYC)."]}